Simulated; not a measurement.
{"formula": "Cs2WCl4F2", "space_group": "C2/m", "property": "refractive index and optical absorption", "method": {"name": "r²SCAN+U+rVV10 by independent particles, moved to HSE06's gap, without excitons, local fields, phonons or spin–orbit coupling", "program": "dft", "known_error": "We have no test on magnets, and in our tests on 54 other crystals with direct gaps over 1.2 eV, it missed the refractive index measured below the gap by 3% on average."}, "notes": ["In a magnet one shift for all transitions is crude, and those within an ion's own shell, which colour many such crystals, are missing. If p, d or f levels of W form a band edge, spin–orbit coupling mixes them, which can brighten a weak or forbidden transition, though not one that parity forbids, and can shrink the spread between polarisations.", "Spin–orbit coupling, which is left out, may change the gap and this spectrum.", "The onsets share the error of HSE06's gap. In our one test on a magnet of a 4d or 5d metal HSE06's gap was about 2 eV wider than the measured one, and in 44 magnetic insulators of 3d metals it missed by 0.7 eV on average.", "The remaining notes are on the crystal's structure and ground state.", "The magnetic orders were compared without spin–orbit coupling, which is strong on W, and can change which is lowest.", "r²SCAN+U+rVV10 can choose the wrong magnetic order, or give one to a crystal that really has none."], "caution": "Some of these results are doubtful; see the notes after them.", "values": {"refractive_index_at_long_wavelengths": 1.8, "electronic_permittivity": 3.23, "refractive_index_at_589_nm": 1.84, "refractive_index_at_589_nm_by_polarisation": {"at 50° from a": 1.74, "at 40° from c": 1.87, "at 10° from b": 1.89}, "birefringence_at_long_wavelengths": 0.127, "birefringence_at_589_nm": 0.153, "abbe_number": null, "onset_of_direct_absorption_at_1_per_μm_eV": 3.53, "onset_above_band_gap_eV": 1.71, "onset_of_direct_absorption_at_10_per_μm_eV": 4.88, "direct_absorption_at_589_nm_per_μm": 0, "efficiency_of_an_ideal_solar_cell_0.5_μm_thick_by_direct_absorption_percent": 1.7}, "structure": {"cell": {"a": 11.755, "b": 7.087, "c": 5.804, "beta": 100.88}, "sites": [["Cs", "4i", 0.3319, 0, 0.6709], ["W", "2a", 0, 0, 0], ["Cl", "8j", 0.093, 0.2409, 0.8063], ["F", "4i", 0.1325, 0, 0.2568]], "relaxed_in": "r²SCAN+U+rVV10 (U = 3 eV on W)", "starting_structure": "a calculated one from the Alexandria database"}, "ground_state": {"method": "r²SCAN+U+rVV10", "program": "dft", "energy_above_hull_meV_per_atom": 11, "magnetic_order": "antiferromagnetic"}, "notes_on_the_results": {"notes": ["Every transition is moved down by 0.24 eV, which makes the least direct gap 1.87 eV, as in HSE06. The band gap in HSE06 is 1.81 eV, and without phonons nothing is absorbed between the two.", "The transition across r²SCAN+U+rVV10's least direct gap is forbidden or nearly so: its Kane energy 2|p|²/m is under 0.01 eV. No transition at that point up to 3.0 eV higher has a mean Kane energy of 1 eV.", "Direct absorption that is under 1 per μm, but can still matter in a thick piece, begins at the least direct gap of 1.87 eV.", "Some polarisation reaches 1 per μm at 1.87 eV, but from 1.92 to 2.84 eV none does, and only at 3.89 eV do they all. The first polarisation lies at 34° from a and the last at 42° from a, 50° apart. In between, the strongest absorption falls back to 0.00 per μm, at 2.07 eV.", "Up to 9 eV, the mean ε₂, smoothed by 0.1 eV, has 6 peaks, of which the lowest in energy and the most prominent are 0.50 at 3.9 eV, 1.7 at 5.1 eV, 3.1 at 6.9 eV and 2.8 at 7.4 eV.", "The mean index rises by 0.0337 from 656 to 486 nm, for an Abbe number of 24.8, which doesn't count, since the crystal absorbs at or near those wavelengths.", "Sunlight (AM1.5G) offers 19.3 mA/cm² above the band gap of 1.81 eV, of which a film 500 nm thick on a mirror, with no reflection at its front, absorbs 1.3 by direct transitions. With only the radiative loss of a perfect absorber with that gap, a film's efficiency would be 1.7%.", "A weaker band lies below the main absorption, and the onset at 1 per μm may be either's.", "The remaining notes are on the crystal's structure and ground state.", "The gap in r²SCAN+U+rVV10 may be too narrow, but a U on Mo or W can also open a gap in a crystal that is really a metal."]}, "run_times": {"this_property": ["HSE06 single point with band energies, 2 runs (18 atoms, 18 k-points, bands at 8 k-points, spin-polarised): 69 s to 1.8 min each on 16 vCPUs (Intel Xeon).", "PBEsol+U single point, 2 runs (18 atoms, 8 k-points, spin-polarised): 12 to 13 s each on 4 vCPUs (Intel Xeon).", "PBEsol+U search for the lowest filling of the orbitals (18 atoms, 8 k-points, spin-polarised, light settings): 3.4 min on 4 vCPUs (Intel Xeon).", "r²SCAN+U+rVV10 single point with independent-particle optics (18 atoms, 90 k-points, 45-point k-mesh for the optics, 170 bands, k·p interpolation between the k-points, spin-polarised): 2.0 min on 16 vCPUs (Intel Xeon).", "r²SCAN+U+rVV10 single point with independent-particle optics (18 atoms, 90 k-points, 1 k-point for the optics, 43 empty bands, spin-polarised): 2.6 min on 16 vCPUs (Intel Xeon).", "Together these used 2.3 vCPU-hours."]}}